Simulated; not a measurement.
{"formula": "CoFeSbO6", "space_group": "P-31c", "property": "orbital make-up of the electronic states", "method": {"name": "r²SCAN+U (U = 2.3 eV on Co and 2.5 eV on Fe), with Löwdin's projections of the states", "program": "our DFT code", "known_error": "In our tests on eleven compounds of Cr to Ni, VASP's U, which acts on other orbitals than our DFT code's, gave the d states 1 to 9 points more of the valence edge, in one made the lowest empty state another band's, and moved the d states' centre up by up to 0.4 eV and the anion's p down by up to 0.6 in the five where those were compared, while another choice of orbitals often changes a share by 10 to 60% of itself."}, "notes": ["Our DFT code projects the states on free atoms' orbitals, made orthogonal by Löwdin's method, and our own script averages over energy, so counts and shares are approximate.", "A shell's centre is the mean energy of the middle 80% of its filled states, over all its element's atoms, and its marks are the means around their 10% and 90% points. Its count includes its share of the bonds, so a formally empty shell has one too.", "What a shell has below the lowest energy that is counted, as in the 2s bands of N, O and F, is left out, so its count can be short.", "Energies are from the valence-band top, and states are counted down to −12 eV, or −17 for Sb 5s. A shell may have gaps between its marks, so its centre is a mean and needn't be a level. Weight in a distant band can pull a mark far out, and the centre too.", "The U lowers the filled states of the shell that it acts on and raises the empty ones, so these figures depend on its size.", "The shares of the highest filled and the lowest empty state are means over any states that are degenerate with them. Those within 0.3 eV can differ, since a flatter band nearby can outweigh that state.", "The rest of the states lies in shells that aren't named, such as most elements' outer s, or in no orbital, as between the atoms. Most metals' empty p shells aren't projected on, so their neighbours' counts and shares take in part of that weight.", "These states are calculated without spin–orbit coupling, which would split Sb 5p.", "The remaining notes are on the crystal's structure and ground state.", "In our tests on oxides, the gap in r²SCAN with a U missed measured ones by 0.5 eV on average, and was about as often too wide as too narrow.", "r²SCAN+U can choose the wrong magnetic order, or give one to a crystal that really has none."], "caution": "The crystal's structure or ground state is in some doubt; see the notes after the results.", "values": {"filled_shells": {"Co 3d": {"electrons_per_atom": 6.9, "centre_eV": -3.74, "lower_mark_eV": -6.0, "upper_mark_eV": -1.1}, "Fe 3d": {"electrons_per_atom": 5.6, "centre_eV": -6.1, "lower_mark_eV": -7.3, "upper_mark_eV": -2.2}, "Sb 5s": {"electrons_per_atom": 0.7, "centre_eV": -8.05, "lower_mark_eV": -8.8, "upper_mark_eV": -4.4}, "Sb 5p": {"electrons_per_atom": 1.0, "centre_eV": -4.91, "lower_mark_eV": -6.7, "upper_mark_eV": -2.3}, "O 2p": {"electrons_per_atom": 5.0, "centre_eV": -2.94, "lower_mark_eV": -6.2, "upper_mark_eV": -0.6}}, "shares_within_0.3_eV_of_the_valence_band_top_percent": {"O 2p": 86, "Co 3d": 10, "Fe 3d": 3, "the rest": 1}, "shares_within_0.3_eV_of_the_conduction_band_bottom_percent": {"Co 3d": 77, "O 2p": 14, "Fe 3d": 6, "Sb 5s": 2, "the rest": 2}, "shares_of_the_highest_filled_state_percent": {"O 2p": 81, "Co 3d": 17, "the rest": 1}, "shares_of_the_lowest_empty_state_percent": {"Co 3d": 83, "Fe 3d": 10, "O 2p": 4, "Sb 5s": 2, "the rest": 1}, "other_spins_edge_below_the_valence_band_top_eV": 0.22, "other_spins_edge_above_the_conduction_band_bottom_eV": 0.7, "top_and_bottom_have_opposite_spins": false}, "structure": {"cell": {"a": 4.953, "c": 8.68}, "sites": [["Co", "2c", "1/3", "2/3", 0.25], ["Fe", "2b", 0, 0, 0], ["Sb", "2d", "2/3", "1/3", 0.25], ["O", "12i", 0.0165, 0.3528, 0.1306]], "relaxed_in": "r²SCAN+U (U = 2.3 eV on Co and 2.5 eV on Fe)", "starting_structure": "a calculated one from the Alexandria database"}, "ground_state": {"method": "r²SCAN+U", "program": "our DFT code", "energy_above_hull_meV_per_atom": 117, "magnetic_order": "ferromagnetic"}, "notes_on_the_results": {"notes": ["The remaining notes are on the crystal's structure and ground state.", "The electrons with a U may settle in several states, and this is the lowest that a search found in this cell."]}, "run_times": {"this_property": ["Our DFT code, r²SCAN+U single point with density of states (18 atoms, 196 k-points, 1,183-point k-mesh for the density of states, spin-polarised): 41 s on 16 vCPUs (AMD EPYC)."]}}